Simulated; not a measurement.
{"formula": "C15H12N6O3Zn", "space_group": "P-1", "property": "refractive index and optical absorption", "method": {"name": "r²SCAN+rVV10 by independent particles, moved to HSE06's gap, without excitons, local fields, phonons or spin–orbit coupling", "program": "dft", "known_error": "In our tests on 54 crystals with direct gaps over 1.2 eV, it missed the refractive index measured below the gap by 3% on average, while Abbe numbers were about a quarter too high, and absorption near the edge was often only half the measured."}, "notes": ["Local fields would lower the index and the absorption most for light polarised perpendicular to its layers. In our tests on four layered semiconductors, that index less the one within the layers was 0.2 to 0.6 too high, so a large birefringence may be half the real one, and a small one many times too small or of the wrong sign.", "The onsets share the error of HSE06's gap. In our tests on 150 semiconductors to which it gave 1 to 4 eV, HSE06 missed the measured gap by 0.3 eV on average, and was up to about 1 eV too narrow in ionic ones.", "Coordinates of k are in the reciprocal axes of the conventional cell.", "The remaining notes are on the crystal's structure and ground state.", "The gap in r²SCAN+rVV10 is typically 20 to 30% too narrow, by our tests."], "values": {"refractive_index_at_long_wavelengths": 1.76, "electronic_permittivity": 3.08, "refractive_index_at_589_nm": 1.81, "refractive_index_at_589_nm_by_polarisation": {"at 37° from a": 1.49, "nearly perpendicular to the ab plane": 1.93, "at 41° from b": 1.96}, "birefringence_at_long_wavelengths": 0.411, "birefringence_at_589_nm": 0.469, "abbe_number": 19, "onset_of_direct_absorption_at_1_per_μm_eV": 3.8, "onset_above_band_gap_eV": 0.04, "onset_of_direct_absorption_at_10_per_μm_eV": 4.23, "direct_absorption_at_589_nm_per_μm": 0, "efficiency_of_an_ideal_solar_cell_0.5_μm_thick_by_direct_absorption_percent": 0.2}, "structure": {"cell": {"a": 7.541, "b": 8.86, "c": 12.232, "alpha": 86.57, "beta": 81.82, "gamma": 85.98}, "sites": [["Zn", "1a", 0, 0, 0], ["Zn", "1g", 0, 0.5, 0.5], ["C", "2i", 0.0206, 0.3777, 0.263], ["C", "2i", 0.0867, 0.1543, 0.5674], ["C", "2i", 0.1335, 0.026, 0.7401], ["C", "2i", 0.1895, 0.7111, 0.1101], ["C", "2i", 0.1602, 0.0298, 0.6247], ["C", "2i", 0.2768, 0.919, 0.5702], ["C", "2i", 0.291, 0.2364, 0.9801], ["C", "2i", 0.3445, 0.9653, 0.29], ["C", "2i", 0.3687, 0.8573, 0.4759], ["C", "2i", 0.3914, 0.418, 0.4036], ["C", "2i", 0.3921, 0.7926, 0.5789], ["C", "2i", 0.4163, 0.8558, 0.3613], ["C", "2i", 0.4274, 0.68, 0.7601], ["C", "2i", 0.4549, 0.255, 0.681], ["C", "2i", 0.4752, 0.6829, 0.645], ["O", "2i", 0.0349, 0.4994, 0.6668], ["O", "2i", 0.143, 0.172, 0.0497], ["O", "2i", 0.213, 0.8378, 0.0323], ["N", "2i", 0.0258, 0.2589, 0.5207], ["N", "2i", 0.1159, 0.0227, 0.8359], ["N", "2i", 0.2783, 0.4986, 0.4473], ["N", "2i", 0.2843, 0.0569, 0.2316], ["N", "2i", 0.3456, 0.3479, 0.7113], ["N", "2i", 0.3805, 0.6827, 0.8546], ["H", "2i", -0.0178, 0.2698, 0.3045], ["H", "2i", 0.0395, 0.6052, 0.8131], ["H", "2i", 0.0873, 0.6398, 0.0897], ["H", "2i", 0.1502, 0.4516, 0.6844], ["H", "2i", 0.1477, 0.7539, 0.1919], ["H", "2i", 0.1664, 0.3735, 0.243], ["H", "2i", 0.1877, 0.1321, 0.1185], ["H", "2i", 0.2744, 0.7954, 0.9633], ["H", "2i", 0.3165, 0.6435, 0.1101], ["H", "2i", 0.2401, 0.2936, 0.9088], ["H", "2i", 0.3501, 0.3177, 0.0256], ["H", "2i", 0.394, 0.1485, 0.9518]], "relaxed_in": "r²SCAN+rVV10", "starting_structure": "a measured one from the Crystallography Open Database"}, "ground_state": {"method": "r²SCAN+rVV10", "program": "dft", "energy_above_hull_meV_per_atom": 384, "magnetic_order": "none"}, "notes_on_the_results": {"notes": ["Every transition is moved up by 0.79 eV, which makes the least direct gap 3.80 eV, as in HSE06. The band gap in HSE06 is 3.76 eV, and without phonons nothing is absorbed between the two.", "The transition across r²SCAN+rVV10's least direct gap, at a point near k = (0.1, −0.4, 0.49), is weak: its Kane energy 2|p|²/m is 0.10 eV, as a mean over polarisations. The first transition at that point whose mean Kane energy is 1 eV or more lies 0.88 eV higher.", "Some polarisation reaches 1 per μm at 3.80 eV, and at 5.33 eV all of them do, a spread of 1.53 eV. The first polarisation lies at 51° from a and the last at 37° from a, 85° apart. In between, the strongest absorption falls back to 1.9 per μm, at 4.02 eV.", "Up to 11 eV, the mean ε₂, smoothed by 0.1 eV, has 5 peaks, of which the lowest in energy and the most prominent are 2.7 at 4.5 eV, 2.7 at 5.7 eV, 2.0 at 7.1 eV and 3.3 at 8.3 eV.", "The remaining notes are on the crystal's structure and ground state.", "Its volume ends 5% smaller than in the measured structure from which it began. The calculation leaves out thermal and zero-point expansion."]}, "run_times": {"this_property": ["HSE06 single point with band energies (74 atoms, 12 k-points, bands at 7 k-points): 46 s on 32 vCPUs (AMD EPYC).", "r²SCAN+rVV10 single point with independent-particle optics (74 atoms, 24 k-points, 12-point k-mesh for the optics, 320 bands, k·p interpolation between the k-points): 67 s on 16 vCPUs (AMD EPYC).", "r²SCAN+rVV10 single point with independent-particle optics (74 atoms, 24 k-points, 1 k-point for the optics, 106 empty bands): 66 s on 16 vCPUs (AMD EPYC).", "Together these used 60 vCPU-minutes."]}}